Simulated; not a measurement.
{"formula": "BaSnO3", "space_group": "Pm-3m", "property": "the elastic constants, and the bulk, shear and Young's moduli", "method": {"name": "small strains, starting from the crystal as relaxed in r²SCAN+D3", "program": "our DFT code", "run_in": "r²SCAN+D3", "as_run": ["Our DFT code strained the relaxed crystal, in r²SCAN+D3."], "in_general": "The cell is strained slightly along each independent direction, its atoms are relaxed, and the elastic constants are read from the stresses, in the ground state's own method and magnetic order. The moduli are Hill's means for a dense polycrystal at 0 K. They say how a perfect crystal gives at first, and nothing of when it yields or breaks. Our DFT code, VASP or ABINIT gives the forces and stresses, and our own scripts fit the constants to them. Outside our DFT code they also relax the atoms, and they correct VASP's stress for its cutoff."}, "notes": ["Our DFT code strained the relaxed crystal, in r²SCAN+D3."], "structure": {"cell": {"a": 4.119}, "sites": [["Ba", "1a", 0, 0, 0], ["Sn", "1b", 0.5, 0.5, 0.5], ["O", "3c", 0, 0.5, 0.5]], "relaxed_in": "r²SCAN+D3", "starting_structure": "a measured one from the Crystallography Open Database"}, "values": {"bulk_modulus_in_GPa": 162, "shear_modulus_in_GPa": 105, "Young's_modulus_in_GPa": 260}, "notes_on_the_results": {"notes": ["Elastic constants in GPa (atoms relaxed under strains of about 1%): C₁₁ = 302, C₁₂ = 92.9, C₄₄ = 106.", "A polycrystal, by Hill's mean: bulk modulus 162 GPa, shear modulus 105 GPa, Young's modulus 260 GPa, Poisson's ratio 0.23."]}, "run_times": {"this_calculation": ["Our DFT code, r²SCAN+D3 relaxation in a fixed cell for the elastic constants, 2 runs (5 atoms, 256 k-points, 1 step): 7 to 14 s each on 4 vCPUs (Intel Xeon)."]}}